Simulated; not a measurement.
{"formula": "AlSb", "space_group": "F-43m", "property": "the elastic constants, and the bulk, shear and Young's moduli, in a hybrid", "method": {"name": "small strains in a hybrid, starting from the crystal as relaxed in PBE0", "program": "dft", "run_in": "PBE0", "as_run": ["The DFT code strained the relaxed crystal in PBE0. Its stresses are corrected for a coarse k-mesh by runs of r²SCAN."], "in_general": "The crystal is strained slightly along each independent direction, in the hybrid that relaxed it and its own magnetic order. Each cell's atoms are relaxed on a coarse k-mesh, and r²SCAN's change of stress on a fine one corrects for that, except in a magnetic or correlated insulator, or where a strain nearly closes r²SCAN's gap. The moduli are Hill's means at 0 K. The DFT code relaxes the crystal and each strained cell's atoms, and gives the stresses. Our own scripts combine them and fit the constants."}, "notes": ["The DFT code strained the relaxed crystal in PBE0. Its stresses are corrected for a coarse k-mesh by runs of r²SCAN."], "values": {"bulk_modulus_in_GPa": 57, "shear_modulus_in_GPa": 33, "Young's_modulus_in_GPa": 84}, "structure": {"cell": {"a": 6.168}, "sites": [["Al", "4a", 0, 0, 0], ["Sb", "4c", 0.25, 0.25, 0.25]], "relaxed_in": "PBE0", "starting_structure": "a measured one from the Crystallography Open Database"}, "notes_on_the_results": {"notes": ["Elastic constants in GPa (atoms relaxed under strains of about 1%): C₁₁ = 88.1, C₁₂ = 41.2, C₄₄ = 42.1.", "A polycrystal, by Hill's mean: bulk modulus 56.8 GPa, shear modulus 33.3 GPa, Young's modulus 83.6 GPa, Poisson's ratio 0.25.", "Held at the hybrid's lattice and not its own, and with its atoms relaxed, r²SCAN gives a bulk modulus of 56.9 GPa and a shear modulus of 32.7 GPa."]}, "run_times": {"this_calculation": ["r²SCAN relaxation in a fixed cell for the elastic constants, 3 runs (2 atoms, 7×7×7 k-mesh): from 4 s (1 step) to 18 s (3 steps) on 4 vCPUs (AMD EPYC), summing to 40 s.", "PBE0 relaxation in a fixed cell for the elastic constants, 2 runs (2 atoms, 5×5×5 k-mesh, 3 steps): 14 to 34 s each on 16 vCPUs (AMD EPYC).", "r²SCAN single point for the elastic constants, 4 runs (2 atoms): from 2 s (5×5×5 k-mesh) to 3 s (7×7×7 k-mesh) on 4 vCPUs (AMD EPYC), summing to 10 s.", "Together these used 16 vCPU-minutes."]}}